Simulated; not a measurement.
{"formula": "Na6HgCl8", "space_group": "Fm-3m", "property": "effective masses", "method": {"name": "r²SCAN without spin–orbit coupling or phonons, as the bare bands' conductivity masses, averaged over each edge's carriers at 300 K", "program": "The DFT code and BoltzTraP2 26.3.1", "known_error": "We have no test on bands as narrow as its holes', whose masses depend strongly on the functional, and whose real carriers often hop as small polarons, while in our tests the electrons' masses of 12 semiconductors were 8% off HSE06's."}, "notes": ["The distance to the next band is the least at one k-point, among the states within 0.1 eV of the edge.", "Spin–orbit coupling on its heavy atoms can change the masses markedly.", "Spin–orbit coupling splits a degenerate valence top, and in our tests on nine cubic crystals made the holes' density-of-states mass 1.8 times lighter.", "The remaining notes are on the crystal's structure and ground state.", "The gap of a halide in r²SCAN is typically 25 to 35% too narrow, by our tests."], "structure": {"cell": {"a": 11.231}, "sites": [["Na", "24d", 0, 0.25, 0.25], ["Hg", "4a", 0, 0, 0], ["Cl", "8c", 0.25, 0.25, 0.25], ["Cl", "24e", 0.24, 0, 0]], "relaxed_in": "r²SCAN", "starting_structure": "a calculated one, made by putting other elements into a structure from the Materials Project or the Crystallography Open Database and relaxing it with the learned potential PET-OMat"}, "values": {"electron_mass_mₑ": 0.69, "electron_density_of_states_mass_mₑ": 0.66, "effective_density_of_conduction_states_at_300_K_per_cm3": 1.3e+19, "conduction_bottom_at": "Γ", "distance_to_the_next_conduction_band_eV": 2.76, "hole_mass_mₑ": 3.1, "hole_density_of_states_mass_mₑ": 11, "effective_density_of_valence_states_at_300_K_per_cm3": 8.9e+20, "valence_top_at": "Γ", "distance_to_the_next_valence_band_eV": 0.0}, "ground_state": {"method": "r²SCAN", "program": "dft", "energy_above_hull_meV_per_atom": 3, "magnetic_order": "none"}, "notes_on_the_results": {"notes": ["Two bands meet at the valence top, to within 5 meV."]}, "run_times": {"this_property": ["r²SCAN single point with band energies, 2 runs (15 atoms, 3×3×3 k-mesh): 7 s (bands at 1 k-point) and 9 s (bands at 16 k-points) on 4 vCPUs (Intel Xeon).", "r²SCAN single point with band energies, 4 runs (15 atoms, 3×3×3 k-mesh): from 7 s (bands at 88 k-points) to 26 s (bands at 320 k-points) on 16 vCPUs, summing to 58 s.", "BoltzTraP2, band interpolation and Boltzmann transport (15 atoms, 3 bands, 153 irreducible k-points): 3 s on 4 vCPUs (AMD EPYC).", "Together these used 17 vCPU-minutes."]}}